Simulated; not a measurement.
{"formula": "CsRb(BH4)2", "space_group": "P-3m1", "property": "refractive index and optical absorption", "method": {"name": "r²SCAN by independent particles, moved to HSE06's gap, without excitons, local fields, phonons or spin–orbit coupling", "program": "dft", "known_error": "In our tests on 54 crystals with direct gaps over 1.2 eV, it missed the refractive index measured below the gap by 3% on average, while Abbe numbers were about a quarter too high, and absorption near the edge was often only half the measured."}, "notes": ["The onsets share the error of HSE06's gap. In our tests on 19 crystals other than halides to which it gave over 6 eV, HSE06 missed the measured gap, mostly an edge of absorption, by 0.65 eV on average, and was usually too narrow.", "The remaining notes are on the crystal's structure and ground state.", "The gap in r²SCAN is typically 20 to 30% too narrow, by our tests."], "structure": {"cell": {"a": 4.928, "c": 8.243}, "sites": [["Cs", "1a", 0, 0, 0], ["Rb", "1b", 0, 0, 0.5], ["B", "2d", "1/3", "2/3", 0.2519], ["H", "2d", "1/3", "2/3", 0.1035], ["H", "6i", 0.4696, 0.5304, 0.299]], "relaxed_in": "r²SCAN", "starting_structure": "a calculated one from the Alexandria database"}, "values": {"refractive_index_at_long_wavelengths": 1.54, "electronic_permittivity": 2.37, "refractive_index_at_589_nm": 1.56, "birefringence_at_long_wavelengths": 0.0, "birefringence_at_589_nm": 0.0, "abbe_number": 50, "onset_of_direct_absorption_at_1_per_μm_eV": 7.54, "onset_above_band_gap_eV": 0.07, "onset_of_direct_absorption_at_10_per_μm_eV": 7.68, "direct_absorption_at_589_nm_per_μm": 0, "efficiency_of_an_ideal_solar_cell_0.5_μm_thick_by_direct_absorption_percent": 0.0}, "ground_state": {"method": "r²SCAN", "program": "dft", "energy_above_hull_meV_per_atom": 6, "magnetic_order": "none"}, "notes_on_the_results": {"notes": ["Every transition is moved up by 0.76 eV, which makes the least direct gap 7.51 eV, as in HSE06. The band gap in HSE06 is 7.47 eV, and without phonons nothing is absorbed between the two.", "The transition across r²SCAN's least direct gap, at M, is weak: its Kane energy 2|p|²/m is 0.38 eV, as a mean over polarisations (0.02 across c and 1.1 along c). The first transition at that point whose mean Kane energy is 1 eV or more lies 0.08 eV higher.", "The polarisations' onsets lie close together: their spread, from where one reaches 1 per μm to where all do, is 0.01 eV.", "Up to 15 eV, the mean ε₂, smoothed by 0.1 eV, has peaks of 3.7 at 8.7 eV and 4.1 at 9.3 eV."]}, "run_times": {"this_property": ["HSE06 single point with band energies (12 atoms, 36 k-points, bands at 4 k-points): 11 s on 16 vCPUs (AMD EPYC).", "r²SCAN single point with independent-particle optics (12 atoms, 144 k-points, 59 bands, k·p interpolation between the k-points): 46 s on 4 vCPUs (Intel Xeon).", "r²SCAN single point with independent-particle optics (12 atoms, 144 k-points, 1 k-point for the optics, 28 empty bands): 14 s on 4 vCPUs (Intel Xeon).", "Together these used 6.9 vCPU-minutes."]}}